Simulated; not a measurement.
{"conductor": "Cu (fcc)", "boundary": "Σ13 (431)[-111] symmetric tilt boundary", "disorientation_deg": 27.8, "guest": "P", "series": ["The resistance that guests add to the Σ13 (431)[-111] symmetric tilt boundary of Cu (fcc)", "The resistance that P adds to conductors' grain boundaries"], "method": "Landauer transmission at zero bias between two semi-infinite perfect crystals, from plane-wave PAW DFT in our DFT code, in r²SCAN, PBEsol and LAK (the meta-GGA of Lebeda, Aschebrock and Kümmel), all on one structure. The junction's potential comes from a slab of 138 atoms, with about 15 Å or more of each crystal, k-points that span 38 Å or more, a Gaussian smearing of 0.1 eV and no search for lower electronic states. Each crystal's potential comes from a bulk run of its own. The plane waves fade out smoothly around 450 eV in r²SCAN, 360 eV in PBEsol and 570 eV in LAK. The conductance per area, G, is averaged over the electrons' energies at 300 K, with the atoms at rest, and is summed over 551 inequivalent k-points in r²SCAN, which the program refined. With G₁ and G₂ the perfect crystals' ballistic conductances, the specific resistance is 1/G − (1/G₁ + 1/G₂)/2, a formula that takes the arriving electrons' directions to be randomised. 1 fΩ m² is 10⁻¹⁵ Ω m². Those sizes and methods are of the cell with 3.07 guests per nm². The clean boundary has the same cutoffs, in its own repeat.", "structure_found_by": "The clean boundary is flat, ordered and at 0 K. 692 trials on interatomic potentials, ranked by the learned potential PET-MAD, proposed its forms. r²SCAN relaxed the best in a periodic bicrystal, whose boundaries are about 12 Å apart, and this is the lowest that ended soundly, or the simplest that ties with it. It was then set between two perfect crystals at r²SCAN's lattice, which were held at the offset of that bicrystal's grains, and r²SCAN relaxed the 19 Å between them again, in a slab with about 7 Å or more of each. At 1.02 guests per nm², a learned potential proposed the guest's sites, r²SCAN relaxed 8 of them, and the lowest sound one was taken. Each denser cell starts from that site in a smaller repeat, with no new search, so it needn't be the lowest form at its coverage, and whether it would form wasn't calculated. Every cell was relaxed as a bicrystal with guests at one of its two boundaries, whose grains could part and slide, and then between perfect crystals as the clean one was. The guests are an ordered array, and not a random one. The dilute guest had no moment over 0.1 μB, so no cell has spin.", "tests": "On 15 ordered grain boundaries in 11 conductors, 25 Å of each crystal in the slab changed the resistance by at most 0.5%. Relaxing a region about 10 Å thicker around each of those boundaries changed its resistance by at most 2%. As a second code, SIESTA with TBtrans repeated 200 of our smaller ordered boundaries in PBEsol, on the same structures and by the same formula. Of those, 95 had a guest, and 183 were drawn at random. It gave no result on 2 more. Our DFT code's whole resistance differed from SIESTA's by a median 1.3%, and by at most 20%. In seven null tests, in which the guest was the host's own atom in a shaken supercell, the resistance came within 1.5% of the clean boundary's, and our margin for a real change is twice that. Without the refined run, what the guests add in the main method moved by a median 0.2% of the clean boundary's resistance, and by at most 3%, in 51 cells of 19 cases. A null test at copper's coherent twin was then 3.6% off, so without that run the margin is 7% at a boundary that reflects under a tenth.", "lab_check": "We found no usable measurement of what a known amount of an impurity adds to a boundary's resistance. On elemental metals' clean boundaries this method missed its lab check, as in earlier studies, since real polycrystals resisted up to several times as much.", "the_dilute_site": {"about": "In r²SCAN, PBEsol and RPBE, on r²SCAN's structures, scaled to each method's lattice, at a fixed length and at 0 K. A negative energy favours the boundary over the guest's lowest site in the bulk. In 20 tests, twice the area moved such an energy by about 0.04 eV on average (3 to 6% of the mean size), and by 0.2 eV at most. The lab check above isn't of these energies.", "sort": "in place of Cu", "distance_from_the_boundary's_plane_A": 0.0, "segregation_energy_eV": {"r²SCAN": -0.87, "PBEsol": -0.83, "RPBE": -0.77}}, "by_coverage": [{"guests_per_nm2": 1.02, "guests'_spacing_along_their_rows_and_between_those_A": [9.8, 10.0], "doubts": ["Some of these results are doubtful; see the notes after them."], "results": {"r²SCAN": {"specific_resistance_fOhm_m2": 0.222, "conductance_per_fOhm_m2": 0.92, "perfect_crystal's_ballistic_conductance_per_fOhm_m2": 1.16, "percent_of_channels_reflected": 20.4, "program's_estimate_of_the_k_sum's_error_in_the_conductance_percent": 0.7}, "PBEsol": {"specific_resistance_fOhm_m2": 0.218, "conductance_per_fOhm_m2": 0.9244, "perfect_crystal's_ballistic_conductance_per_fOhm_m2": 1.16, "percent_of_channels_reflected": 20.1, "program's_estimate_of_the_k_sum's_error_in_the_conductance_percent": 0.7}, "LAK": {"specific_resistance_fOhm_m2": 0.23, "conductance_per_fOhm_m2": 0.9118, "perfect_crystal's_ballistic_conductance_per_fOhm_m2": 1.15, "percent_of_channels_reflected": 21.0, "program's_estimate_of_the_k_sum's_error_in_the_conductance_percent": 0.8}}, "clean_boundary's_specific_resistance_fOhm_m2": {"r²SCAN": 0.141, "PBEsol": 0.141, "LAK": 0.146}, "added_resistance_fOhm_m2": {"r²SCAN": 0.081, "PBEsol": 0.077, "LAK": 0.084}, "added_as_percent_of_the_clean": {"r²SCAN": 57, "PBEsol": 55, "LAK": 57}, "agreement": "All 3 methods with a value have it raise the resistance, by 55% to 57%.", "in_r²SCAN": {"guest's_neighbours_within_1.25_times_its_shortest_bonds_A": {"Cu": [2.23, 2.23, 2.36, 2.36, 2.4, 2.42, 2.48, 2.48, 2.51]}, "widening_over_the_clean_boundary_A": 0.01, "grains'_slide_from_the_start_A": 0.01, "largest_change_in_a_distance_under_3.5_A_from_the_start_A": 0.04, "guest's_Bader_charge_e": -0.57}, "notes_on_the_results": {"doubts": ["In r²SCAN and PBEsol and LAK this cell or the clean one lacks the second, refined self-consistent run, so their difference is less sure."]}}, {"guests_per_nm2": 3.07, "guests'_spacing_along_their_rows_and_between_those_A": [5.7, 5.8], "doubts": ["Some of these results are doubtful; see the notes after them."], "results": {"r²SCAN": {"specific_resistance_fOhm_m2": 0.453, "conductance_per_fOhm_m2": 0.758, "perfect_crystal's_ballistic_conductance_per_fOhm_m2": 1.16, "percent_of_channels_reflected": 34.4, "program's_estimate_of_the_k_sum's_error_in_the_conductance_percent": 0.6}, "PBEsol": {"specific_resistance_fOhm_m2": 0.437, "conductance_per_fOhm_m2": 0.768, "perfect_crystal's_ballistic_conductance_per_fOhm_m2": 1.16, "percent_of_channels_reflected": 33.6, "program's_estimate_of_the_k_sum's_error_in_the_conductance_percent": 0.6}, "LAK": {"specific_resistance_fOhm_m2": 0.475, "conductance_per_fOhm_m2": 0.7448, "perfect_crystal's_ballistic_conductance_per_fOhm_m2": 1.15, "percent_of_channels_reflected": 35.4, "program's_estimate_of_the_k_sum's_error_in_the_conductance_percent": 0.5}}, "clean_boundary's_specific_resistance_fOhm_m2": {"r²SCAN": 0.141, "PBEsol": 0.141, "LAK": 0.146}, "added_resistance_fOhm_m2": {"r²SCAN": 0.312, "PBEsol": 0.297, "LAK": 0.329}, "added_as_percent_of_the_clean": {"r²SCAN": 221, "PBEsol": 211, "LAK": 224}, "agreement": "All 3 methods with a value have it raise the resistance, by 211% to 224%.", "in_r²SCAN": {"guest's_neighbours_within_1.25_times_its_shortest_bonds_A": {"Cu": [2.23, 2.23, 2.35, 2.35, 2.4, 2.41, 2.48, 2.51, 2.51]}, "widening_over_the_clean_boundary_A": 0.0, "grains'_slide_from_the_start_A": 0.01, "largest_change_in_a_distance_under_3.5_A_from_the_start_A": 0.12, "guest's_Bader_charge_e": -0.59}, "notes_on_the_results": {"doubts": ["In r²SCAN and PBEsol and LAK this cell or the clean one lacks the second, refined self-consistent run, so their difference is less sure."]}}], "the_boundary": {"about": "In r²SCAN, for the clean boundary in the periodic bicrystal. A bond joins atoms within 3.05 Å. An atom is disturbed if its neighbours lie, as a root mean square, over a tenth of the shortest bond from their places in either grain.", "lattice_constants_A": [3.576, 3.576, 3.576], "energy_J_m2": 0.94, "excess_volume_A3_per_A2": 0.28, "repeat's_area_A2": 32.6, "the_boundary's_plane_is": "a mirror", "disturbed_atoms_per_nm2": 36.8, "net_bonds_missing_per_nm2": 24.5, "shortest_distances_A": {"bicrystal": {"Cu–Cu": 2.29}, "bulk": {"Cu–Cu": 2.53}}}, "structure_at_3.07_guests_per_nm2": {"guest's_place_among_the_atoms_between_counted_from_0": 27, "repeat_in_the_plane_A": [[6.1932, 0.0, 0.0], [2.0644, 5.2632, 0.0]], "lower_crystal": {"fills_the_heights_below_A": 2.946, "vectors_A": [[2.0644, 5.2632, 0.0], [-6.1932, 0.0, 0.0], [-2.0644, 1.417, 0.3506]], "atoms_A": [["Cu", 6.196, 4.556, 5.927]]}, "atoms_between_A": [["Cu", 2.067, 3.747, 3.123], ["Cu", 6.196, 5.163, 3.47], ["Cu", 2.066, 1.321, 3.819], ["Cu", 6.194, 2.735, 4.175], ["Cu", 4.128, 4.156, 4.521], ["Cu", 6.192, 0.308, 4.878], ["Cu", 4.13, 1.723, 5.22], ["Cu", 2.063, 3.143, 5.58], ["Cu", 6.189, 4.555, 5.928], ["Cu", 2.064, 0.719, 6.267], ["Cu", 6.196, 2.131, 6.634], ["Cu", 4.123, 3.546, 6.97], ["Cu", 2.053, 4.965, 7.337], ["Cu", 4.14, 1.12, 7.669], ["Cu", 2.061, 2.532, 8.043], ["Cu", 6.179, 3.941, 8.404], ["Cu", 2.058, 0.115, 8.689], ["Cu", 6.218, 1.518, 9.124], ["Cu", 4.108, 2.917, 9.437], ["Cu", 2.054, 4.354, 9.774], ["Cu", 4.143, 0.565, 10.079], ["Cu", 2.049, 1.922, 10.562], ["Cu", 6.147, 3.245, 10.889], ["Cu", 4.11, 4.75, 11.046], ["Cu", 6.427, 1.052, 12.203], ["Cu", 2.072, 3.799, 12.21], ["Cu", 4.087, 2.313, 12.21], ["P", 6.29, 5.178, 12.21], ["Cu", 4.107, 4.748, 13.374], ["Cu", 6.146, 3.242, 13.53], ["Cu", 2.046, 1.919, 13.856], ["Cu", 4.139, 0.562, 14.342], ["Cu", 2.051, 4.35, 14.647], ["Cu", 4.106, 2.914, 14.982], ["Cu", 6.215, 1.515, 15.295], ["Cu", 2.055, 0.112, 15.731], ["Cu", 6.176, 3.937, 16.016], ["Cu", 2.058, 2.528, 16.376], ["Cu", 4.137, 1.116, 16.751], ["Cu", 2.05, 4.962, 17.083], ["Cu", 4.12, 3.542, 17.45], ["Cu", 6.193, 2.128, 17.785], ["Cu", 2.06, 0.716, 18.153], ["Cu", 6.185, 4.552, 18.492], ["Cu", 2.059, 3.14, 18.84], ["Cu", 4.127, 1.72, 19.199], ["Cu", 6.188, 0.305, 19.541], ["Cu", 4.124, 4.152, 19.899], ["Cu", 6.191, 2.732, 20.245], ["Cu", 2.062, 1.317, 20.601], ["Cu", 6.192, 5.159, 20.95], ["Cu", 2.063, 3.744, 21.297]], "upper_crystal": {"fills_the_heights_above_A": 21.473, "vectors_A": [[-2.0644, -5.2632, 0.0], [6.1932, 0.0, 0.0], [2.0644, -1.417, 0.3506]], "atoms_A": [["Cu", 6.193, 4.553, 18.493]]}}, "run_times": ["r²SCAN relaxation between two leads, in our DFT code (92 atoms): 11 s on one H200.", "r²SCAN relaxation of a bicrystal and its third vector, in our DFT code, 2 runs (204 atoms): 11 to 15 s each on one H100.", "r²SCAN relaxation between two leads, in our DFT code, 2 runs (92 to 276 atoms): 18 to 28 s each on one H100.", "r²SCAN transmission in our DFT code, 2 runs (138 to 414 atoms): 101 to 538 s each on one H100.", "PBEsol transmission in our DFT code, 2 runs (138 to 414 atoms): 95 to 557 s each on one H100.", "LAK transmission in our DFT code, 2 runs (138 to 414 atoms): 115 to 627 s each on one H100.", "r²SCAN transmission in our DFT code (138 atoms): 2,221 s on 32 vCPUs (Intel Xeon).", "PBEsol transmission in our DFT code (138 atoms): 1,361 s on 32 vCPUs (AMD EPYC).", "LAK transmission in our DFT code (138 atoms): 2,374 s on 32 vCPUs (AMD EPYC).", "r²SCAN relaxation of a bicrystal and its third vector, in our DFT code, 2 runs (68 atoms): 82 to 138 s each on 16 vCPUs (AMD EPYC, Intel Xeon)."]}